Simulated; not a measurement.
{"formula": "BaCu2Sn", "space_group": "R-3m", "property": "optical response and colour of a metal", "method": {"name": "r²SCAN", "program": "dft", "known_error": "In our tests on 21 metals, its reflectance near 633 nm missed the measured one by 4 percentage points in the median, but by 19 to 28 in copper, TiN and AuAl₂, and in an earlier test by 38 in VN."}, "notes": ["The spectrum is that of independent particles, without local fields or spin–orbit coupling. The free electrons' damping isn't calculated, but taken as 0.1 eV. The transitions between bands are smeared by 0.1 eV, and their lifetimes, which would smooth peaks and dips, are left out.", "A reflectance is a flat surface's at normal incidence, and the colour is that of its mirror reflection in daylight. They and ε are means over polarisations. The film is free-standing and has that mean ε, and the sunlight is AM1.5G. The sphere is far smaller than the wavelength, and a value for a range is a mean over photon energy. The dip is the lowest clear local minimum from 390 to 750 nm, and its place is only rough.", "r²SCAN puts the filled d bands of Cu too high, so any transitions from them begin too low, in a true metal by some tenths of an eV.", "The lowest plasmon is taken as the first energy at which ε₁ rises through zero with an ε₂ under 2, or under 5 if that zero is sharp. The strongest peak of energy loss can lie far higher. Over 8 eV ε₁ often grazes zero, so the plasmon can be many eV wide, and another zero could have counted. Its energy hasn't been tested against measurement."], "structure": {"cell": {"a": 4.506, "c": 16.961}, "sites": [["Ba", "3a", 0, 0, 0], ["Cu", "6c", 0, 0, 0.1876], ["Sn", "3b", 0, 0, 0.5]], "relaxed_in": "r²SCAN", "starting_structure": "a calculated one from the Alexandria database"}, "values": {"unscreened_plasma_energy_of_free_electrons_eV": 4.22, "least_unscreened_plasma_energy_over_polarisations_eV": 2.52, "polarisation_of_plasmon_and_onset": "across c", "lowest_plasmon_eV": 10.42, "interband_onset_eV": null, "reflectance_percent": {"450 nm": 41, "550 nm": 46, "633 nm": 50, "650 nm": 49}, "permittivity_at_633_nm": {"ε1": -0.15, "ε2": 14}, "dip_in_reflectance": {"wavelength_nm": 390, "reflectance_percent": 35}, "interband_ε2": {"0.5 eV": 28, "0.75 eV": 19, "1 eV": 17, "1.25 eV": 17, "1.5 eV": 13, "2 eV": 14, "3 eV": 7.4, "5 eV": 4.3}, "plasmonic_quality_−ε1/ε2_at_633_nm": 0.01, "colour_CIELAB": {"L*": 74, "a*": 4, "b*": 7, "C*": 9}, "sunlight_absorbed_by_an_opaque_piece_percent": 48, "daylight_through_a_10_nm_film_percent": 39, "width_of_hyperbolic_range_eV": 0.0, "absorption_of_a_small_sphere_in_water_um2_per_um3": {"400 to 700 nm": 23, "700 to 1350 nm": 6.5}, "mean_interband_ε2_from_800_to_2500_nm": 18}, "ground_state": {"method": "r²SCAN", "program": "dft", "energy_above_hull_meV_per_atom": 135, "magnetic_order": "none"}, "notes_on_the_results": {"notes": ["The free electrons' plasma energy is 4.22 eV (4.9 across c and 2.5 along c). The plasmon is given for light polarised across c, where the crystal conducts best. That polarisation's ε₁ first rises through zero at 3.16 eV, but with an ε₂ of 7.5 that is too damped to count as a plasmon. The lowest zero that is sharp, or has little loss, is the plasmon at 10.42 eV.", "Up to 8 eV, the mean ε₂ of the transitions between bands has a local peak of 9.4 at 3.6 eV. For light polarised across c, the ε₂ of the transitions between bands is already over 1 at 0.3 eV, the lowest energy that is looked at, so no onset is given. A clear window, in which it stays under 1 just above the plasmon, is looked for only where the plasmon lies under 5 eV.", "At 633 nm, by axis, ε is −3.6 + 13i across c and 6.8 + 15i along c. Depending on the polarisation, it reflects 53% across c and 43% along c, a contrast of 10 points.", "Between 0.5 and 5 eV, a small sphere of it in water absorbs with its most prominent peak at 4.84 eV, where its cross-section for each volume is 107 μm² per μm³ and ε is −2.4 + 4.2i for the polarisation that absorbs most. The sphere's plasmon needs ε₁ near −3.5 and a small ε₂.", "From 0.68 eV to 3.16 eV, ε₁ is negative for one polarisation and positive for another, and that is the widest of several such stretches. But to count as hyperbolic it has to be larger in size than ε₂ in both, and no such range is 0.05 eV wide. Within that stretch it comes nearest at 0.79 eV, where ε is −26 + 31i across c and 4.3 + 5.0i along c."]}, "run_times": {"this_property": ["r²SCAN single point with independent-particle optics (4 atoms, 675 k-points, 66 bands, k·p interpolation between the k-points): 84 s on 4 vCPUs (Intel Xeon)."]}}